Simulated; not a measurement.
{"formula": "Na2PtH6", "space_group": "Fm-3m", "property": "point defect", "of": {"defect": "H vacancy"}, "method": {"name": "DD-RSH-CAM supercell at one k-point, with the atoms held where r²SCAN left them after a search in PBEsol, and corrected for its size", "program": "VASP 6.6.1, with our DFT code for the band gap and the permittivities, and pydefect 0.10.1 for the correction", "known_error": "Seven anion vacancies' levels were 0.2 eV from measured ones on average."}, "notes": ["Charges from +1 to −1 were calculated, in a supercell of 72 atoms whose images lie 10.3 Å apart. There, at one mean-value k-point, away from Γ, VASP relaxed seven defect structures with PBEsol, and then, with r²SCAN, the best at each charge that the defect held. A relaxation stops, often at its first step in the second functional, once it is predicted to gain under 4 meV more in the first or 8 meV in the second, and that gain is counted. One that runs out of steps may have up to 50 meV left. The size correction (after Kumagai and Oba) uses a static permittivity of 6.6.", "Only the nearest neighbours are listed, so longer bonds may be left out.", "The remaining notes are on the crystal's structure and ground state.", "The gap in r²SCAN is typically 20 to 30% too narrow, by our tests.", "With spin–orbit coupling a gap in r²SCAN is usually too narrow, so it needn't be nearer the real one than the gap without."], "values": {"host_band_gap_eV": 6.06, "stable_charges": [1, 0, -1], "transition_levels": [{"charges": "+1/0", "above_valence_band_eV": 3.39, "below_conduction_band_eV": 2.67}, {"charges": "0/-1", "above_valence_band_eV": 4.74, "below_conduction_band_eV": 1.31}]}, "structure": {"cell": {"a": 7.266}, "sites": [["Na", "8c", 0.25, 0.25, 0.25], ["Pt", "4a", 0, 0, 0], ["H", "24e", 0.2251, 0, 0]], "relaxed_in": "r²SCAN", "starting_structure": "a calculated one from the Materials Project"}, "ground_state": {"method": "r²SCAN", "program": "our DFT code", "energy_above_hull_meV_per_atom": 0, "magnetic_order": "none"}, "notes_on_the_results": {"notes": ["VASP then ran DD-RSH-CAM on three of the defect's structures and on the perfect cell, with the atoms held. Those are the states that were stable in r²SCAN or might become so, and the hybrid hasn't tested any other charge. The valence-band top is the perfect cell's highest level, moved by r²SCAN's step from its k-point to the true top, and the gap of 6.1 eV is DD-RSH-CAM's by our DFT code. These values leave out spin–orbit coupling, which narrows the ground state's gap by 0.15 eV. DD-RSH-CAM's share of exact exchange falls from 100% at short range to 32% at long range, which is the inverse of the crystal's electronic permittivity, and is half way between at 0.4 Å. Where a band edge is made of d levels whose shell isn't full, DD-RSH-CAM's gap can be far too wide: by 1 to 3 eV in the monoxides from MnO to NiO (Liu et al., 2020, J. Phys.: Condens. Matter 32, 015502). In our tests it is 0.7 eV too wide in TiO₂, whose shell is empty, and in LiCoO₂, whose cobalt has no moment, it is 6.5 eV where HSE06 gives 4.2.", "As the Fermi level rises through the gap, the defect's charge goes from +1 to 0, then −1. (+1/0) lies 3.39 eV above the valence-band top and 2.67 eV below the conduction-band bottom. (0/−1) lies 4.74 eV above the valence-band top and 1.31 eV below the conduction-band bottom.", "Counting from the valence-band top, the study from r²SCAN's energies, in HSE06's gap of 4.6 eV, has (+1/0) at 2.33 eV; (0/−1) at 3.86 eV. That puts (+1/0) 2.28 eV and (0/−1) 0.74 eV below HSE06's conduction-band bottom.", "At a charge of +1, one H atom nearby moves 1.1 Å, to lie between two empty sites, and then has 1 Pt at 1.59 Å, while 2 other H atoms move 0.8 to 0.9 Å. At a charge of 0, with one unpaired electron and 70% of the atoms' spin on one Pt, its nearest Pt (at first 1.64 Å away) moves by under 0.05 Å on average. At a charge of −1, one H atom nearby moves 2.3 Å, into the empty site (so that the vacancy is then on that atom's site), and then has 1 Pt at 1.64 Å."]}, "run_times": {"this_property": ["Our DFT code, r²SCAN DFPT permittivity and Born charges with their ground state (9 atoms, 5×5×5 k-mesh, further k-points of its own for the field's response): 9 s on 4 vCPUs (AMD EPYC).", "Our DFT code, RPA@r²SCAN dielectric matrix at one q-point with its ground state (9 atoms, 2×2×2 k-mesh, 861 empty bands, 150 eV screening cutoff): 16 s on 4 vCPUs (Intel Xeon).", "Our DFT code, DD-RSH-CAM single point (9 atoms, 4×4×4 k-mesh): 10 s on 16 vCPUs (Intel Xeon).", "Our DFT code, DD-RSH-CAM's screened stand-in single point with band energies (9 atoms, 4×4×4 k-mesh, bands at 1 k-point): 18 s on 16 vCPUs (Intel Xeon).", "Our DFT code, r²SCAN single point (9 atoms, 5×5×5 k-mesh): 3 s on 4 vCPUs (Intel Xeon 6975P-C).", "Our DFT code, HSE06 single point with band energies (9 atoms, 4×4×4 k-mesh, bands at 1 k-point): 6 s on 16 vCPUs (Intel Xeon).", "Our DFT code, r²SCAN single point with band energies (9 atoms, 6×6×6 k-mesh, bands at 4 k-points): 5 s on 4 vCPUs (Intel Xeon).", "Our DFT code, r²SCAN DFPT Γ-point phonons, permittivity and Born charges with their ground state (9 atoms, 5×5×5 k-mesh, further k-points of its own for the field's response): 14 s on 4 vCPUs (Intel Xeon).", "pydefect, finite-size charge corrections, 8 runs: 2 to 3 s each on 4 vCPUs, summing to 19 s.", "Its runs, timed or not, include those on the perfect crystal, and the semilocal search for the defect's structures."]}}